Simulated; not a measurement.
{"material": "CuGa₂ on GaN(0001)", "family": "contacts to nitride semiconductors", "design": {"semiconductor": "GaN", "face": "(0001)", "contact": "CuGa2"}, "name": "CuGa₂ on GaN(0001)", "semiconductor": "GaN", "semiconductor_face": "(0001)", "contact": "CuGa2", "contact_structure": "relaxed from COD 1524302", "contact_space_group": "P4/mmm", "spin": "none, so any magnetic order is left out", "terminating_element": null, "segregated_element": null, "method": "Periodic cells of alternating semiconductor and contact, each with two interfaces and its own orientation of the contact, which takes the strain. The learned potential PET-MAD chose each cell's endings and arrangement. Our DFT code then relaxed all but the semiconductor's middle in r²SCAN (PAW, 480 eV). A barrier joins r²SCAN's Fermi level to the bulk's HSE06 band edges through the electrostatic potential in that middle, with spin–orbit coupling in the valence edge. It is the named face's, and the interface energy is the mean of that face's and the opposite one's. The interface energy is against the bulk semiconductor and the strained contact, whose strain energy is the learned potential's, at the chemical potentials given, and against the pure element for any added atoms. A relaxation has settled once its forces are under 0.12 eV/Å and the next step promises under 0.03 eV, or once they are under 0.35 eV/Å and two steps have gained under 0.03 eV.", "check_against_measurements": {"summary": "This method failed its comparison with measurements on such contacts. Against published electron barriers of 13 contacts on GaN and AlN, it was 1.16 eV off (root mean square), though studies of n-type and p-type layers differ by more than that among themselves. Within one study, the difference between two contacts was 1.00 eV off, which is worse than the 0.42 eV of predicting none. AlGaN₂, BN, most compounds and interface energies are unchecked. That comparison came before the search was made to favour stoichiometric faces, and a rerun of most of its cases was still worse than predicting none. The calculated gaps of GaN and AlN are 3.15 and 5.61 eV, against a measured 3.43 (Liu et al., MRS Proceedings) and 6.02 (Physical Review B 82, 075208, 2010). So these values are this method's, and aren't known to be a real contact's.", "properties": {}}, "notes": ["on this polar face the barrier is rough, as the potential's slope in the semiconductor's middle is followed in a straight line to the face", "every interface is clean and at 0 K; the search lets the outer 3 to 4 Å of each crystal mix, which for a reactive metal can take up most or all of the contact, as that may be only 11 Å thick", "the search is short and can miss the lowest arrangement, and the barriers have no image lowering or band bending", "the k-mesh is shifted to leave out the zone's centre, so states at a band's very edge aren't sampled; a negative barrier means that the Fermi level lies in the band, and its size is rough", "VASP supplied the band edges' small steps from the k-mesh to the true extrema, and the spin–orbit shift", "the cells aren't all stoichiometric, so the interface energy can hang on the chemical potentials, which are in the middle of any range that the two crystals allow; in some pairs it moves by more than 1 J/m² over that range", "the search could add or remove outer atoms, so the element that meets the contact needn't be the one that usually ends this face"], "electron_barrier_eV": 1.33, "hole_barrier_eV": 1.82, "hse06_band_gap_eV": 3.15, "interface_energy_J_per_m2": 0.9, "values_are": "means over the cells", "cells_without_a_result": 0, "barrier_standard_error_eV": 0.14, "barrier_standard_error_is": "from the 0.27 eV by which such a contact's cells usually scatter", "chemical_potentials_against_the_elements_eV": {"Ga": -0.06, "N": -1.25, "Cu": -0.12}, "cells": [{"contact_face": "(001)", "contact_strains_percent": [-0.9, -1.9], "area_angstrom2": 61.6, "formula": "Cu23Ga110N63", "electron_barrier_eV": 1.4, "hole_barrier_eV": 1.76, "interface_energy_J_per_m2": 0.87, "rough_electron_barrier_at_the_opposite_face_eV": 0.5, "k_mesh": [6, 2, 1], "largest_force_eV_per_angstrom": 0.102, "relaxation_settled": true, "thickest_mixed_layer_angstrom": 0.0, "contact_atoms": 63, "contact_atoms_over_3.6_angstrom_from_the_semiconductors": 42, "structure_from_the_learned_potential": {"lattice_angstrom": [[0.0, 5.523, 0.0], [-11.159, -2.761, 0.0], [1.207, -1.072, 40.772]], "species": ["Ga", "Ga", "Ga", "Ga", "Ga", "Ga", "Ga", "Ga", "Cu", "Cu", "Cu", "Cu", "Cu", "Cu", "Cu", "Ga", "Ga", "Ga", "Ga", "Ga", "Ga", "Ga", "N", "N", "N", "N", "N", "N", "N", "Ga", "Ga", "Ga", "Ga", "Ga", "Ga", "Ga", "N", "N", "N", "N", "N", "N", "N", "Ga", "Ga", "Ga", "Ga", "Ga", "Ga", "Ga", "N", "N", "N", "N", "N", "N", "N", "Ga", "Ga", "Ga", "Ga", "Ga", "Ga", "Ga", "N", "N", "N", "N", "N", "N", "N", "Ga", "Ga", "Ga", "Ga", "Ga", "Ga", "Ga", "N", "N", "N", "N", "N", "N", "N", "Ga", "Ga", "Ga", "Ga", "Ga", "Ga", "Ga", "N", "N", "N", "N", "N", "N", "N", "Ga", "Ga", "Ga", "Ga", "Ga", "Ga", "Ga", "N", "N", "N", "N", "N", "N", "N", "Ga", "Ga", "Ga", "Ga", "Ga", "Ga", "Ga", "N", "N", "N", "N", "N", "N", "N", "Ga", "Ga", "Ga", "Ga", "Ga", "Ga", "Ga", "N", "N", "N", "N", "N", "N", "N", "Ga", "Ga", "Ga", "Ga", "Ga", "Ga", "Ga", "Ga", "Ga", "Ga", "Ga", "Ga", "Ga", "Ga", "Ga", "Cu", "Cu", "Cu", "Cu", "Cu", "Cu", "Cu", "Cu", "Ga", "Ga", "Ga", "Ga", "Ga", "Ga", "Ga", "Ga", "Ga", "Ga", "Ga", "Ga", "Ga", "Ga", "Ga", "Ga", "Cu", "Cu", "Cu", "Cu", "Cu", "Cu", "Cu", "Cu", "Ga", "Ga", "Ga", "Ga", "Ga", "Ga", "Ga", "Ga"], "cartesian_positions_angstrom": [[-6.481, 0.019, -15.991], [-9.348, -0.04, -15.993], [-9.313, 2.756, -15.894], [-0.941, -0.056, -15.9], [-1.075, 2.822, -15.899], [-3.573, -0.118, -15.889], [-6.505, 2.716, -15.877], [-3.714, 2.764, -15.871], [-7.877, -1.293, -14.326], [-10.786, -1.312, -14.328], [-5.186, 4.207, -14.317], [-7.972, 1.266, -14.312], [-10.684, 1.299, -14.301], [-4.989, 1.247, -14.289], [-2.301, 1.352, -14.227], [-1.513, 3.032, -12.68], [-9.448, -0.063, -12.68], [-6.442, 0.06, -12.679], [-3.251, -0.249, -12.674], [-0.43, 0.004, -12.622], [-4.379, 2.786, -12.596], [-7.968, 2.762, -12.533], [-9.543, 0.001, -10.732], [-6.38, -0.003, -10.728], [-0.048, 0.018, -10.701], [-1.556, 2.776, -10.7], [-3.217, -0.013, -10.696], [-4.736, 2.749, -10.686], [-7.966, 2.765, -10.644], [-9.603, 1.843, -10.071], [-11.146, -0.909, -10.059], [-6.338, 1.831, -10.052], [-3.14, 1.82, -10.046], [-4.789, -0.925, -10.042], [-7.964, -0.9, -10.03], [-1.622, 4.599, -10.013], [-9.571, 1.842, -8.127], [-6.368, 1.838, -8.115], [-11.148, -0.917, -8.114], [-4.789, -0.922, -8.104], [-3.175, 1.837, -8.103], [-7.968, -0.914, -8.102], [-1.598, 4.603, -8.084], [-7.97, 2.759, -7.467], [-4.774, 2.759, -7.456], [0.002, 0.006, -7.454], [-1.585, 2.758, -7.448], [-9.565, 0.006, -7.452], [-3.193, 0.0, -7.444], [-6.374, 0.002, -7.444], [-9.564, 0.002, -5.513], [-6.376, 0.001, -5.508], [-7.97, 2.76, -5.523], [-3.189, -0.001, -5.507], [-4.78, 2.76, -5.514], [0.003, 0.002, -5.514], [-1.591, 2.76, -5.509], [0.003, 1.842, -4.861], [-7.971, -0.922, -4.864], [-9.563, 1.843, -4.863], [-4.782, -0.922, -4.861], [-6.376, 1.843, -4.864], [-1.592, 4.603, -4.863], [-3.187, 1.841, -4.861], [0.0, 1.841, -2.917], [-7.971, -0.92, -2.917], [-9.565, 1.841, -2.917], [-4.783, -0.92, -2.917], [-6.377, 1.841, -2.917], [-1.594, 4.602, -2.917], [-3.188, 1.841, -2.917], [-9.565, 0.0, -2.277], [-6.377, 0.0, -2.277], [-7.971, 2.761, -2.277], [-3.188, 0.0, -2.277], [-4.783, 2.761, -2.277], [0.0, 0.0, -2.277], [-1.594, 2.761, -2.277], [-9.565, 0.0, -0.32], [-6.377, 0.0, -0.32], [-7.971, 2.761, -0.32], [-3.188, 0.0, -0.32], [-4.783, 2.761, -0.32], [0.0, 0.0, -0.32], [-1.594, 2.761, -0.32], [0.0, 1.841, 0.32], [-7.971, -0.92, 0.32], [-9.565, 1.841, 0.32], [-4.783, -0.92, 0.32], [-6.377, 1.841, 0.32], [-1.594, 4.602, 0.32], [-3.188, 1.841, 0.32], [0.0, 1.841, 2.277], [-7.971, -0.92, 2.277], [-9.565, 1.841, 2.277], [-4.783, -0.92, 2.277], [-6.377, 1.841, 2.277], [-1.594, 4.602, 2.277], [-3.188, 1.841, 2.277], [-9.565, 0.0, 2.917], [-6.377, 0.0, 2.917], [-7.971, 2.761, 2.917], [-3.188, 0.0, 2.917], [-4.783, 2.761, 2.917], [0.0, 0.0, 2.917], [-1.594, 2.761, 2.917], [-9.566, -0.0, 4.876], [-6.379, -0.0, 4.875], [-7.972, 2.76, 4.875], [-3.19, -0.001, 4.874], [-4.783, 2.76, 4.874], [-0.0, -0.001, 4.875], [-1.593, 2.761, 4.875], [0.001, 1.84, 5.505], [-7.972, -0.922, 5.506], [-9.566, 1.841, 5.507], [-4.785, -0.921, 5.503], [-6.378, 1.841, 5.505], [-1.595, 4.602, 5.504], [-3.188, 1.841, 5.502], [-4.789, -0.922, 7.463], [-3.186, 1.841, 7.463], [-11.158, -0.924, 7.467], [-1.598, 4.603, 7.466], [-7.975, -0.925, 7.467], [-6.377, 1.842, 7.466], [-9.567, 1.842, 7.47], [-3.196, 0.0, 8.088], [-1.59, 2.762, 8.089], [-9.566, 0.002, 8.094], [-6.383, 0.002, 8.09], [-4.779, 2.76, 8.091], [-0.004, -0.003, 8.099], [-7.971, 2.758, 8.1], [-3.215, -0.009, 10.048], [-1.578, 2.755, 10.048], [-6.396, -0.005, 10.05], [-9.566, -0.005, 10.055], [-4.765, 2.75, 10.051], [-0.015, 5.505, 10.065], [-7.968, 2.742, 10.066], [-7.979, -0.931, 10.707], [-11.152, -0.931, 10.71], [-4.806, -0.933, 10.708], [-3.168, 1.827, 10.71], [-1.622, 4.585, 10.72], [-6.36, 1.821, 10.73], [-9.572, 1.818, 10.745], [-2.441, 4.401, 13.184], [-5.392, 1.636, 13.188], [-2.574, 1.645, 13.188], [-5.275, -1.113, 13.194], [-10.907, -1.105, 13.21], [-10.828, 1.635, 13.215], [-8.099, -1.102, 13.212], [-8.136, 1.635, 13.218], [-3.922, 3.052, 14.867], [-3.914, 0.28, 14.87], [-1.124, 0.304, 14.888], [-6.713, 3.072, 14.894], [-1.131, 3.026, 14.893], [-9.499, 3.082, 14.917], [-6.707, 0.259, 14.906], [-9.5, 0.252, 14.936], [-8.093, -1.098, 16.57], [-10.917, -1.098, 16.571], [-2.553, 1.665, 16.539], [-5.326, 1.665, 16.522], [-8.105, 1.667, 16.53], [-10.893, 1.666, 16.534], [-2.508, 4.426, 16.529], [-5.286, -1.098, 16.543], [-8.092, -1.097, 19.054], [-10.893, -1.097, 19.061], [-2.52, 1.66, 19.043], [-5.308, 1.662, 19.027], [-8.096, 1.661, 19.031], [-10.89, 1.662, 19.041], [-2.515, 4.419, 19.038], [-5.303, -1.101, 19.04], [-9.495, 0.294, 20.697], [-1.131, 3.046, 20.715], [-3.911, 3.038, 20.695], [-6.701, 3.035, 20.697], [-9.49, 3.04, 20.692], [-1.131, 0.281, 20.699], [-3.917, 0.288, 20.692], [-6.698, 0.297, 20.7], [-8.107, -1.095, 22.322], [-10.896, -1.103, 22.367], [-2.534, 1.643, 22.385], [-5.304, 1.666, 22.386], [-8.1, 1.662, 22.377], [-10.878, 1.678, 22.37], [-2.519, 4.425, 22.375], [-5.3, -1.101, 22.323]]}, "structure_relaxed_in_r2scan": {"lattice_angstrom": [[0.0, 5.523, 0.0], [-11.159, -2.761, 0.0], [1.226, -1.097, 40.756]], "species": ["Ga", "Ga", "Ga", "Ga", "Ga", "Ga", "Ga", "Ga", "Cu", "Cu", "Cu", "Cu", "Cu", "Cu", "Cu", "Ga", "Ga", "Ga", "Ga", "Ga", "Ga", "Ga", "N", "N", "N", "N", "N", "N", "N", "Ga", "Ga", "Ga", "Ga", "Ga", "Ga", "Ga", "N", "N", "N", "N", "N", "N", "N", "Ga", "Ga", "Ga", "Ga", "Ga", "Ga", "Ga", "N", "N", "N", "N", "N", "N", "N", "Ga", "Ga", "Ga", "Ga", "Ga", "Ga", "Ga", "N", "N", "N", "N", "N", "N", "N", "Ga", "Ga", "Ga", "Ga", "Ga", "Ga", "Ga", "N", "N", "N", "N", "N", "N", "N", "Ga", "Ga", "Ga", "Ga", "Ga", "Ga", "Ga", "N", "N", "N", "N", "N", "N", "N", "Ga", "Ga", "Ga", "Ga", "Ga", "Ga", "Ga", "N", "N", "N", "N", "N", "N", "N", "Ga", "Ga", "Ga", "Ga", "Ga", "Ga", "Ga", "N", "N", "N", "N", "N", "N", "N", "Ga", "Ga", "Ga", "Ga", "Ga", "Ga", "Ga", "N", "N", "N", "N", "N", "N", "N", "Ga", "Ga", "Ga", "Ga", "Ga", "Ga", "Ga", "Ga", "Ga", "Ga", "Ga", "Ga", "Ga", "Ga", "Ga", "Cu", "Cu", "Cu", "Cu", "Cu", "Cu", "Cu", "Cu", "Ga", "Ga", "Ga", "Ga", "Ga", "Ga", "Ga", "Ga", "Ga", "Ga", "Ga", "Ga", "Ga", "Ga", "Ga", "Ga", "Cu", "Cu", "Cu", "Cu", "Cu", "Cu", "Cu", "Cu", "Ga", "Ga", "Ga", "Ga", "Ga", "Ga", "Ga", "Ga"], "cartesian_positions_angstrom": [[-6.497, 0.037, -15.966], [-9.372, -0.033, -15.96], [-9.339, 2.776, -15.887], [-0.974, -0.042, -15.874], [-1.077, 2.831, -15.856], [-3.619, -0.082, -15.865], [-6.521, 2.743, -15.881], [-3.725, 2.788, -15.863], [-7.879, -1.299, -14.324], [-10.808, -1.32, -14.3], [-5.17, 4.211, -14.311], [-7.987, 1.297, -14.319], [-10.699, 1.324, -14.297], [-5.047, 1.295, -14.292], [-2.345, 1.371, -14.214], [-1.515, 3.048, -12.686], [-9.461, -0.057, -12.69], [-6.445, 0.053, -12.69], [-3.239, -0.281, -12.687], [-0.444, -0.011, -12.611], [-4.334, 2.784, -12.607], [-7.967, 2.765, -12.528], [-9.544, -0.002, -10.728], [-6.383, -0.008, -10.727], [-0.049, 0.011, -10.684], [-1.556, 2.772, -10.692], [-3.215, -0.016, -10.692], [-4.734, 2.748, -10.688], [-7.968, 2.765, -10.637], [-9.602, 1.837, -10.074], [-11.147, -0.913, -10.063], [-6.336, 1.827, -10.066], [-3.141, 1.817, -10.055], [-4.788, -0.929, -10.053], [-7.966, -0.9, -10.033], [-1.624, 4.593, -10.012], [-9.572, 1.842, -8.122], [-6.369, 1.838, -8.117], [-11.149, -0.917, -8.108], [-4.791, -0.922, -8.103], [-3.176, 1.837, -8.102], [-7.97, -0.913, -8.097], [-1.602, 4.602, -8.077], [-7.97, 2.759, -7.474], [-4.775, 2.758, -7.464], [-0.0, 0.005, -7.459], [-1.586, 2.756, -7.452], [-9.566, 0.006, -7.455], [-3.196, 0.0, -7.45], [-6.375, 0.002, -7.452], [-9.564, 0.003, -5.511], [-6.377, 0.001, -5.509], [-7.97, 2.76, -5.523], [-3.191, -0.0, -5.506], [-4.781, 2.761, -5.515], [0.002, 0.002, -5.512], [-1.592, 2.759, -5.507], [0.002, 1.841, -4.863], [-7.971, -0.921, -4.867], [-9.564, 1.843, -4.865], [-4.783, -0.922, -4.864], [-6.376, 1.843, -4.866], [-1.593, 4.602, -4.866], [-3.188, 1.841, -4.864], [0.0, 1.841, -2.917], [-7.971, -0.92, -2.917], [-9.565, 1.841, -2.917], [-4.783, -0.92, -2.917], [-6.377, 1.841, -2.917], [-1.594, 4.602, -2.917], [-3.188, 1.841, -2.917], [-9.565, 0.0, -2.277], [-6.377, 0.0, -2.277], [-7.971, 2.761, -2.277], [-3.188, 0.0, -2.277], [-4.783, 2.761, -2.277], [0.0, 0.0, -2.277], [-1.594, 2.761, -2.277], [-9.565, 0.0, -0.32], [-6.377, 0.0, -0.32], [-7.971, 2.761, -0.32], [-3.188, 0.0, -0.32], [-4.783, 2.761, -0.32], [0.0, 0.0, -0.32], [-1.594, 2.761, -0.32], [0.0, 1.841, 0.32], [-7.971, -0.92, 0.32], [-9.565, 1.841, 0.32], [-4.783, -0.92, 0.32], [-6.377, 1.841, 0.32], [-1.594, 4.602, 0.32], [-3.188, 1.841, 0.32], [0.0, 1.841, 2.277], [-7.971, -0.92, 2.277], [-9.565, 1.841, 2.277], [-4.783, -0.92, 2.277], [-6.377, 1.841, 2.277], [-1.594, 4.602, 2.277], [-3.188, 1.841, 2.277], [-9.565, 0.0, 2.917], [-6.377, 0.0, 2.917], [-7.971, 2.761, 2.917], [-3.188, 0.0, 2.917], [-4.783, 2.761, 2.917], [0.0, 0.0, 2.917], [-1.594, 2.761, 2.917], [-9.565, -0.004, 4.867], [-6.38, -0.004, 4.865], [-7.972, 2.756, 4.865], [-3.19, -0.005, 4.864], [-4.784, 2.756, 4.864], [0.0, -0.005, 4.865], [-1.592, 2.757, 4.864], [0.001, 1.834, 5.504], [-7.973, -0.928, 5.505], [-9.566, 1.836, 5.508], [-4.786, -0.926, 5.5], [-6.378, 1.837, 5.505], [-1.595, 4.598, 5.503], [-3.187, 1.836, 5.5], [-4.791, -0.93, 7.448], [-3.183, 1.833, 7.447], [-11.156, -0.934, 7.452], [-1.599, 4.596, 7.452], [-7.975, -0.936, 7.455], [-6.376, 1.834, 7.457], [-9.567, 1.834, 7.462], [-3.2, -0.009, 8.084], [-1.586, 2.752, 8.085], [-9.565, -0.011, 8.092], [-6.385, -0.01, 8.088], [-4.774, 2.752, 8.087], [-0.007, -0.012, 8.099], [-7.97, 2.748, 8.107], [-3.22, -0.019, 10.032], [-1.572, 2.743, 10.03], [-6.397, -0.021, 10.034], [-9.563, -0.022, 10.04], [-4.756, 2.74, 10.038], [-0.02, 5.495, 10.059], [-7.965, 2.73, 10.073], [-7.98, -0.94, 10.725], [-11.149, -0.942, 10.72], [-4.812, -0.946, 10.707], [-3.156, 1.814, 10.707], [-1.636, 4.57, 10.711], [-6.343, 1.805, 10.718], [-9.579, 1.8, 10.729], [-2.407, 4.451, 13.184], [-5.428, 1.684, 13.183], [-2.61, 1.697, 13.189], [-5.245, -1.066, 13.201], [-10.933, -1.062, 13.224], [-10.816, 1.679, 13.214], [-8.091, -1.064, 13.232], [-8.146, 1.676, 13.241], [-3.929, 3.076, 14.918], [-3.899, 0.307, 14.922], [-1.126, 0.335, 14.946], [-6.709, 3.106, 14.947], [-1.15, 3.043, 14.935], [-9.507, 3.111, 14.974], [-6.688, 0.276, 14.953], [-9.513, 0.264, 14.973], [-8.09, -1.068, 16.602], [-10.923, -1.064, 16.613], [-2.558, 1.696, 16.588], [-5.329, 1.696, 16.566], [-8.106, 1.687, 16.566], [-10.892, 1.685, 16.579], [-2.5, 4.443, 16.578], [-5.275, -1.07, 16.587], [-8.104, -1.096, 19.068], [-10.905, -1.096, 19.084], [-2.532, 1.662, 19.07], [-5.322, 1.666, 19.048], [-8.108, 1.664, 19.051], [-10.889, 1.665, 19.076], [-2.508, 4.424, 19.068], [-5.304, -1.095, 19.058], [-9.501, 0.285, 20.72], [-1.131, 3.045, 20.752], [-3.912, 3.045, 20.716], [-6.704, 3.042, 20.712], [-9.488, 3.05, 20.716], [-1.132, 0.286, 20.732], [-3.927, 0.287, 20.708], [-6.708, 0.292, 20.71], [-8.104, -1.092, 22.345], [-10.894, -1.098, 22.399], [-2.546, 1.651, 22.395], [-5.314, 1.663, 22.382], [-8.101, 1.666, 22.38], [-10.873, 1.687, 22.391], [-2.526, 4.436, 22.396], [-5.305, -1.101, 22.339]]}}, {"contact_face": "(001)", "contact_strains_percent": [1.7, -6.4], "area_angstrom2": 52.8, "formula": "Cu19Ga89N48", "electron_barrier_eV": 1.44, "hole_barrier_eV": 1.71, "interface_energy_J_per_m2": 0.83, "rough_electron_barrier_at_the_opposite_face_eV": 0.96, "k_mesh": [4, 4, 1], "largest_force_eV_per_angstrom": 0.116, "relaxation_settled": true, "thickest_mixed_layer_angstrom": 0.0, "contact_atoms": 54, "contact_atoms_over_3.6_angstrom_from_the_semiconductors": 36, "structure_from_the_learned_potential": {"lattice_angstrom": [[-6.377, 0.0, 0.0], [1.594, -8.284, 0.0], [3.083, 0.537, 38.309]], "species": ["Ga", "Ga", "Ga", "Ga", "Ga", "Ga", "Ga", "Cu", "Cu", "Cu", "Cu", "Cu", "Ga", "Ga", "Ga", "Ga", "Ga", "Ga", "N", "N", "N", "N", "N", "N", "Ga", "Ga", "Ga", "Ga", "Ga", "Ga", "N", "N", "N", "N", "N", "N", "Ga", "Ga", "Ga", "Ga", "Ga", "Ga", "N", "N", "N", "N", "N", "N", "Ga", "Ga", "Ga", "Ga", "Ga", "Ga", "N", "N", "N", "N", "N", "N", "Ga", "Ga", "Ga", "Ga", "Ga", "Ga", "N", "N", "N", "N", "N", "N", "Ga", "Ga", "Ga", "Ga", "Ga", "Ga", "N", "N", "N", "N", "N", "N", "Ga", "Ga", "Ga", "Ga", "Ga", "Ga", "N", "N", "N", "N", "N", "N", "Ga", "Ga", "Ga", "Ga", "Ga", "Ga", "N", "N", "N", "N", "N", "N", "Ga", "Ga", "Ga", "Ga", "Ga", "Ga", "Ga", "Ga", "Ga", "Ga", "Ga", "Ga", "Ga", "Cu", "Cu", "Cu", "Cu", "Cu", "Cu", "Cu", "Ga", "Ga", "Ga", "Ga", "Ga", "Ga", "Ga", "Ga", "Ga", "Ga", "Ga", "Ga", "Ga", "Ga", "Cu", "Cu", "Cu", "Cu", "Cu", "Cu", "Cu", "Ga", "Ga", "Ga", "Ga", "Ga", "Ga", "Ga"], "cartesian_positions_angstrom": [[-1.174, -1.632, -13.331], [-4.68, -6.187, -13.266], [-5.051, -0.93, -13.263], [0.298, -3.8, -13.272], [-0.937, -7.624, -13.253], [-3.553, -3.193, -13.288], [-2.205, -5.392, -13.232], [0.982, -8.004, -11.705], [-3.071, -1.3, -11.665], [-2.972, -7.427, -11.646], [-0.152, -5.643, -11.647], [-1.634, -3.498, -11.613], [-4.643, -6.209, -10.091], [-4.949, -1.118, -10.088], [-1.302, -1.289, -10.03], [0.248, -3.652, -10.028], [-3.455, -3.663, -10.029], [-1.755, -6.224, -10.004], [-4.776, -6.435, -8.131], [-1.575, -0.961, -8.125], [-4.789, -0.916, -8.128], [-1.598, -6.419, -8.097], [0.01, -3.697, -8.067], [-3.2, -3.658, -8.062], [-3.18, -0.014, -7.52], [-4.779, -8.274, -7.483], [0.014, -5.528, -7.452], [-1.59, -2.787, -7.434], [-3.203, -5.504, -7.43], [-4.79, -2.743, -7.418], [-3.189, -5.523, -5.498], [-4.784, -2.754, -5.487], [0.003, -5.528, -5.509], [-1.591, -2.764, -5.496], [-3.183, -0.001, -5.552], [0.001, 0.004, -5.53], [-4.783, -6.447, -4.859], [0.001, -3.685, -4.856], [-1.591, -6.451, -4.868], [-3.188, -3.678, -4.855], [-4.778, -0.908, -4.868], [-1.593, -0.916, -4.871], [-4.783, -6.443, -2.917], [0.0, -3.682, -2.917], [-1.594, -6.443, -2.917], [-3.188, -3.682, -2.917], [-4.783, -0.92, -2.917], [-1.594, -0.92, -2.917], [-3.188, -5.522, -2.277], [-4.783, -2.761, -2.277], [0.0, -5.522, -2.277], [-1.594, -2.761, -2.277], [-3.188, 0.0, -2.277], [0.0, 0.0, -2.277], [-3.188, -5.522, -0.32], [-4.783, -2.761, -0.32], [0.0, -5.522, -0.32], [-1.594, -2.761, -0.32], [-3.188, 0.0, -0.32], [0.0, 0.0, -0.32], [-4.783, -6.443, 0.32], [0.0, -3.682, 0.32], [-1.594, -6.443, 0.32], [-3.188, -3.682, 0.32], [-4.783, -0.92, 0.32], [-1.594, -0.92, 0.32], [-4.783, -6.443, 2.277], [0.0, -3.682, 2.277], [-1.594, -6.443, 2.277], [-3.188, -3.682, 2.277], [-4.783, -0.92, 2.277], [-1.594, -0.92, 2.277], [-3.188, -5.522, 2.917], [-4.783, -2.761, 2.917], [0.0, -5.522, 2.917], [-1.594, -2.761, 2.917], [-3.188, 0.0, 2.917], [0.0, 0.0, 2.917], [-3.191, -5.523, 4.876], [-4.785, -2.762, 4.875], [-0.002, -5.523, 4.874], [-1.595, -2.762, 4.875], [-3.19, -0.0, 4.875], [-0.002, -0.001, 4.874], [-4.785, -6.444, 5.504], [-0.002, -3.683, 5.505], [-1.595, -6.442, 5.504], [-3.189, -3.681, 5.504], [-4.784, -0.921, 5.504], [-1.596, -0.92, 5.504], [-4.786, -6.447, 7.466], [-1.599, -0.921, 7.466], [-3.19, -3.679, 7.464], [-4.785, -0.924, 7.464], [-1.596, -6.439, 7.465], [-0.005, -3.684, 7.467], [1.592, -8.288, 8.091], [0.0, -5.524, 8.096], [-3.194, -5.52, 8.085], [-1.595, -2.759, 8.096], [-1.6, -8.28, 8.088], [-4.788, -2.764, 8.09], [-6.37, -0.014, 10.054], [-1.602, -8.266, 10.047], [0.012, -5.526, 10.061], [-3.198, -5.512, 10.043], [-1.588, -2.75, 10.061], [-4.785, -2.767, 10.05], [-1.602, -6.423, 10.704], [-1.596, -0.899, 10.721], [-4.764, -6.454, 10.72], [-4.773, -0.928, 10.706], [-3.188, -3.676, 10.7], [0.014, -3.678, 10.736], [-1.855, -0.084, 13.192], [-4.2, -7.045, 13.194], [-1.652, -5.976, 13.198], [-4.422, -1.174, 13.203], [-3.048, -3.581, 13.209], [-0.5, -2.415, 13.215], [0.824, -4.698, 13.212], [0.232, -6.537, 14.91], [-2.255, -7.719, 14.921], [-2.503, -1.819, 14.935], [-1.156, -4.187, 14.938], [0.038, -0.592, 14.917], [-3.606, -5.336, 14.95], [-4.958, -2.955, 14.961], [-0.547, -2.391, 16.602], [-4.427, -1.179, 16.636], [-1.907, -0.039, 16.61], [0.806, -4.753, 16.606], [-3.056, -3.572, 16.648], [-4.207, -7.104, 16.619], [-1.683, -5.963, 16.631], [-0.531, -2.407, 19.117], [-4.4, -1.205, 19.131], [-1.89, -0.031, 19.119], [0.834, -4.777, 19.118], [-3.034, -3.583, 19.139], [-4.173, -7.125, 19.124], [-1.666, -5.954, 19.127], [-4.978, -2.997, 20.791], [-2.47, -1.797, 20.817], [0.023, -0.614, 20.802], [-3.604, -5.359, 20.824], [-1.109, -4.186, 20.82], [-2.236, -7.712, 20.823], [0.258, -6.54, 20.833], [-0.518, -2.404, 22.5], [-4.438, -1.214, 22.484], [-1.894, -0.037, 22.546], [0.854, -4.756, 22.54], [-3.059, -3.575, 22.526], [-4.182, -7.133, 22.536], [-1.675, -5.952, 22.55]]}, "structure_relaxed_in_r2scan": {"lattice_angstrom": [[-6.377, 0.0, 0.0], [1.594, -8.284, 0.0], [3.008, 0.571, 38.411]], "species": ["Ga", "Ga", "Ga", "Ga", "Ga", "Ga", "Ga", "Cu", "Cu", "Cu", "Cu", "Cu", "Ga", "Ga", "Ga", "Ga", "Ga", "Ga", "N", "N", "N", "N", "N", "N", "Ga", "Ga", "Ga", "Ga", "Ga", "Ga", "N", "N", "N", "N", "N", "N", "Ga", "Ga", "Ga", "Ga", "Ga", "Ga", "N", "N", "N", "N", "N", "N", "Ga", "Ga", "Ga", "Ga", "Ga", "Ga", "N", "N", "N", "N", "N", "N", "Ga", "Ga", "Ga", "Ga", "Ga", "Ga", "N", "N", "N", "N", "N", "N", "Ga", "Ga", "Ga", "Ga", "Ga", "Ga", "N", "N", "N", "N", "N", "N", "Ga", "Ga", "Ga", "Ga", "Ga", "Ga", "N", "N", "N", "N", "N", "N", "Ga", "Ga", "Ga", "Ga", "Ga", "Ga", "N", "N", "N", "N", "N", "N", "Ga", "Ga", "Ga", "Ga", "Ga", "Ga", "Ga", "Ga", "Ga", "Ga", "Ga", "Ga", "Ga", "Cu", "Cu", "Cu", "Cu", "Cu", "Cu", "Cu", "Ga", "Ga", "Ga", "Ga", "Ga", "Ga", "Ga", "Ga", "Ga", "Ga", "Ga", "Ga", "Ga", "Ga", "Cu", "Cu", "Cu", "Cu", "Cu", "Cu", "Cu", "Ga", "Ga", "Ga", "Ga", "Ga", "Ga", "Ga"], "cartesian_positions_angstrom": [[-1.161, -1.673, -13.312], [-4.645, -6.222, -13.255], [-5.033, -0.904, -13.28], [0.3, -3.846, -13.259], [-0.895, -7.668, -13.238], [-3.576, -3.222, -13.271], [-2.164, -5.412, -13.253], [1.059, -8.033, -11.683], [-3.096, -1.355, -11.656], [-2.89, -7.443, -11.645], [-0.129, -5.681, -11.626], [-1.633, -3.523, -11.587], [-4.62, -6.202, -10.093], [-4.982, -1.125, -10.096], [-1.316, -1.296, -10.032], [0.258, -3.634, -10.029], [-3.473, -3.674, -10.022], [-1.816, -6.097, -10.01], [-4.782, -6.43, -8.123], [-1.586, -0.955, -8.118], [-4.802, -0.916, -8.125], [-1.611, -6.404, -8.099], [0.006, -3.692, -8.052], [-3.213, -3.656, -8.044], [-3.192, -0.002, -7.549], [-4.79, -8.272, -7.493], [0.004, -5.526, -7.462], [-1.6, -2.785, -7.442], [-3.212, -5.502, -7.426], [-4.797, -2.74, -7.414], [-3.194, -5.517, -5.486], [-4.789, -2.748, -5.475], [-0.0, -5.524, -5.504], [-1.595, -2.759, -5.49], [-3.188, 0.005, -5.556], [-0.004, 0.008, -5.526], [-4.788, -6.444, -4.866], [-0.004, -3.682, -4.864], [-1.594, -6.449, -4.878], [-3.191, -3.673, -4.861], [-4.781, -0.901, -4.877], [-1.599, -0.911, -4.882], [-4.783, -6.443, -2.917], [0.0, -3.682, -2.917], [-1.594, -6.443, -2.917], [-3.188, -3.682, -2.917], [-4.783, -0.92, -2.917], [-1.594, -0.92, -2.917], [-3.188, -5.522, -2.277], [-4.783, -2.761, -2.277], [0.0, -5.522, -2.277], [-1.594, -2.761, -2.277], [-3.188, 0.0, -2.277], [0.0, 0.0, -2.277], [-3.188, -5.522, -0.32], [-4.783, -2.761, -0.32], [0.0, -5.522, -0.32], [-1.594, -2.761, -0.32], [-3.188, 0.0, -0.32], [0.0, 0.0, -0.32], [-4.783, -6.443, 0.32], [0.0, -3.682, 0.32], [-1.594, -6.443, 0.32], [-3.188, -3.682, 0.32], [-4.783, -0.92, 0.32], [-1.594, -0.92, 0.32], [-4.783, -6.443, 2.277], [0.0, -3.682, 2.277], [-1.594, -6.443, 2.277], [-3.188, -3.682, 2.277], [-4.783, -0.92, 2.277], [-1.594, -0.92, 2.277], [-3.188, -5.522, 2.917], [-4.783, -2.761, 2.917], [0.0, -5.522, 2.917], [-1.594, -2.761, 2.917], [-3.188, 0.0, 2.917], [0.0, 0.0, 2.917], [-3.184, -5.519, 4.862], [-4.778, -2.76, 4.862], [0.005, -5.519, 4.862], [-1.589, -2.758, 4.862], [-3.183, 0.004, 4.862], [0.004, 0.002, 4.862], [-4.778, -6.44, 5.503], [0.004, -3.679, 5.506], [-1.588, -6.438, 5.503], [-3.182, -3.678, 5.503], [-4.777, -0.918, 5.501], [-1.59, -0.918, 5.504], [-4.772, -6.444, 7.447], [-1.587, -0.917, 7.448], [-3.175, -3.675, 7.446], [-4.77, -0.921, 7.442], [-1.583, -6.434, 7.446], [0.007, -3.681, 7.451], [1.608, -8.288, 8.084], [0.015, -5.522, 8.095], [-3.18, -5.515, 8.084], [-1.583, -2.755, 8.098], [-1.587, -8.274, 8.085], [-4.772, -2.761, 8.086], [-6.347, -0.009, 10.026], [-1.586, -8.255, 10.025], [0.033, -5.519, 10.046], [-3.175, -5.503, 10.022], [-1.572, -2.74, 10.052], [-4.759, -2.761, 10.024], [-1.583, -6.412, 10.706], [-1.579, -0.879, 10.708], [-4.739, -6.453, 10.704], [-4.751, -0.926, 10.701], [-3.17, -3.671, 10.714], [0.037, -3.665, 10.72], [-1.856, -0.118, 13.172], [-4.251, -7.034, 13.178], [-1.659, -6.025, 13.191], [-4.462, -1.156, 13.195], [-3.064, -3.598, 13.212], [-0.512, -2.424, 13.196], [0.79, -4.702, 13.189], [0.215, -6.552, 14.953], [-2.259, -7.732, 14.973], [-2.52, -1.82, 14.971], [-1.166, -4.2, 14.97], [0.032, -0.585, 14.964], [-3.594, -5.357, 14.984], [-4.963, -2.963, 14.98], [-0.554, -2.4, 16.631], [-4.444, -1.188, 16.66], [-1.904, -0.051, 16.645], [0.797, -4.767, 16.641], [-3.064, -3.578, 16.66], [-4.214, -7.107, 16.66], [-1.676, -5.968, 16.658], [-0.546, -2.42, 19.152], [-4.418, -1.184, 19.163], [-1.902, -0.051, 19.167], [0.817, -4.763, 19.15], [-3.054, -3.579, 19.165], [-4.191, -7.111, 19.165], [-1.683, -5.969, 19.165], [-4.989, -2.984, 20.826], [-2.471, -1.803, 20.87], [0.011, -0.615, 20.855], [-3.618, -5.352, 20.873], [-1.128, -4.2, 20.868], [-2.24, -7.703, 20.895], [0.244, -6.548, 20.878], [-0.519, -2.424, 22.577], [-4.458, -1.213, 22.553], [-1.891, -0.045, 22.624], [0.851, -4.755, 22.581], [-3.076, -3.558, 22.604], [-4.19, -7.128, 22.612], [-1.677, -5.938, 22.646]]}}, {"contact_face": "(100)", "contact_strains_percent": [-1.9, -2.9], "area_angstrom2": 61.6, "formula": "Cu23Ga103N56", "electron_barrier_eV": 1.09, "hole_barrier_eV": 2.06, "interface_energy_J_per_m2": 1.06, "rough_electron_barrier_at_the_opposite_face_eV": 0.79, "k_mesh": [6, 2, 1], "largest_force_eV_per_angstrom": 0.067, "relaxation_settled": true, "thickest_mixed_layer_angstrom": 0.0, "contact_atoms": 63, "contact_atoms_over_3.6_angstrom_from_the_semiconductors": 41, "structure_from_the_learned_potential": {"lattice_angstrom": [[0.0, 5.523, 0.0], [-11.159, -2.761, 0.0], [-4.046, -0.157, 38.243]], "species": ["Cu", "Cu", "Cu", "Cu", "Ga", "Ga", "Ga", "Ga", "Ga", "Ga", "Ga", "Ga", "Cu", "Cu", "Cu", "Cu", "Cu", "Cu", "Ga", "Ga", "Ga", "Ga", "Ga", "Ga", "Ga", "N", "N", "N", "N", "N", "N", "N", "Ga", "Ga", "Ga", "Ga", "Ga", "Ga", "Ga", "N", "N", "N", "N", "N", "N", "N", "Ga", "Ga", "Ga", "Ga", "Ga", "Ga", "Ga", "N", "N", "N", "N", "N", "N", "N", "Ga", "Ga", "Ga", "Ga", "Ga", "Ga", "Ga", "N", "N", "N", "N", "N", "N", "N", "Ga", "Ga", "Ga", "Ga", "Ga", "Ga", "Ga", "N", "N", "N", "N", "N", "N", "N", "Ga", "Ga", "Ga", "Ga", "Ga", "Ga", "Ga", "N", "N", "N", "N", "N", "N", "N", "Ga", "Ga", "Ga", "Ga", "Ga", "Ga", "Ga", "N", "N", "N", "N", "N", "N", "N", "Ga", "Ga", "Ga", "Ga", "Ga", "Ga", "Ga", "N", "N", "N", "N", "N", "N", "N", "Ga", "Ga", "Ga", "Ga", "Ga", "Ga", "Ga", "Ga", "Ga", "Ga", "Ga", "Ga", "Ga", "Ga", "Ga", "Cu", "Cu", "Cu", "Cu", "Cu", "Ga", "Ga", "Ga", "Ga", "Ga", "Ga", "Ga", "Ga", "Cu", "Cu", "Cu", "Cu", "Ga", "Ga", "Ga", "Ga", "Ga", "Ga", "Ga", "Ga", "Cu", "Cu", "Cu", "Cu", "Ga", "Ga", "Ga", "Ga", "Ga", "Ga", "Ga", "Ga"], "cartesian_positions_angstrom": [[-2.682, 3.205, -14.769], [-8.242, 0.446, -14.707], [-8.296, 3.228, -14.702], [-2.683, 0.454, -14.696], [-9.819, 1.758, -13.274], [-6.672, 1.906, -13.27], [-4.276, -0.981, -13.276], [-1.172, 4.53, -13.26], [-4.167, 1.871, -13.239], [-6.787, -0.966, -13.179], [-9.776, -0.865, -13.149], [-1.19, 1.881, -13.152], [-2.709, 0.366, -11.72], [-8.408, 3.112, -11.688], [-8.109, 0.602, -11.661], [-2.742, 3.297, -11.646], [-11.058, -2.371, -11.589], [-5.453, 0.482, -11.513], [-9.712, 1.671, -10.077], [-1.354, 4.539, -10.077], [-4.676, 4.288, -10.05], [-6.473, 2.1, -10.052], [0.001, 2.142, -10.043], [-3.631, 1.789, -10.022], [-7.594, -0.962, -9.985], [-1.575, 4.606, -8.129], [-9.562, 1.85, -8.121], [-3.238, 1.816, -8.107], [-0.001, 1.854, -8.099], [-7.932, -0.908, -8.081], [-4.745, -0.944, -8.088], [-6.409, 1.851, -8.086], [-1.62, 2.756, -7.482], [-9.549, 0.011, -7.46], [-11.151, -2.749, -7.466], [-3.168, -0.016, -7.463], [-6.334, 0.015, -7.448], [-7.988, 2.765, -7.44], [-4.808, 2.755, -7.41], [-9.561, 0.002, -5.518], [-6.366, 0.003, -5.507], [-7.978, 2.764, -5.502], [-3.179, -0.004, -5.517], [-4.785, 2.758, -5.484], [0.001, 0.001, -5.521], [-1.602, 2.76, -5.532], [-0.001, 1.843, -4.87], [-7.967, -0.916, -4.861], [-9.569, 1.842, -4.859], [-4.774, -0.917, -4.856], [-6.383, 1.841, -4.853], [-1.589, 4.598, -4.865], [-3.184, 1.836, -4.86], [0.0, 1.841, -2.917], [-7.971, -0.92, -2.917], [-9.565, 1.841, -2.917], [-4.783, -0.92, -2.917], [-6.377, 1.841, -2.917], [-1.594, 4.602, -2.917], [-3.188, 1.841, -2.917], [-9.565, 0.0, -2.277], [-6.377, 0.0, -2.277], [-7.971, 2.761, -2.277], [-3.188, 0.0, -2.277], [-4.783, 2.761, -2.277], [0.0, 0.0, -2.277], [-1.594, 2.761, -2.277], [-9.565, 0.0, -0.32], [-6.377, 0.0, -0.32], [-7.971, 2.761, -0.32], [-3.188, 0.0, -0.32], [-4.783, 2.761, -0.32], [0.0, 0.0, -0.32], [-1.594, 2.761, -0.32], [0.0, 1.841, 0.32], [-7.971, -0.92, 0.32], [-9.565, 1.841, 0.32], [-4.783, -0.92, 0.32], [-6.377, 1.841, 0.32], [-1.594, 4.602, 0.32], [-3.188, 1.841, 0.32], [0.0, 1.841, 2.277], [-7.971, -0.92, 2.277], [-9.565, 1.841, 2.277], [-4.783, -0.92, 2.277], [-6.377, 1.841, 2.277], [-1.594, 4.602, 2.277], [-3.188, 1.841, 2.277], [-9.565, 0.0, 2.917], [-6.377, 0.0, 2.917], [-7.971, 2.761, 2.917], [-3.188, 0.0, 2.917], [-4.783, 2.761, 2.917], [0.0, 0.0, 2.917], [-1.594, 2.761, 2.917], [-9.566, 0.001, 4.877], [-6.381, -0.001, 4.875], [-7.975, 2.76, 4.876], [-3.189, -0.001, 4.873], [-4.784, 2.76, 4.874], [0.001, -0.0, 4.877], [-1.592, 2.761, 4.875], [0.002, 1.84, 5.506], [-7.975, -0.922, 5.506], [-9.566, 1.84, 5.511], [-4.785, -0.92, 5.498], [-6.38, 1.841, 5.502], [-1.594, 4.604, 5.503], [-3.187, 1.841, 5.499], [-4.789, -0.921, 7.457], [-3.185, 1.842, 7.458], [-6.38, 1.842, 7.465], [-1.596, 4.606, 7.467], [-11.156, -0.923, 7.471], [-7.98, -0.926, 7.47], [-9.567, 1.838, 7.481], [-4.78, 2.76, 8.08], [-3.197, 0.001, 8.083], [-6.385, -0.001, 8.081], [-1.591, 2.765, 8.085], [-0.005, 0.001, 8.1], [-7.97, 2.759, 8.102], [-9.567, -0.003, 8.106], [-6.398, -0.012, 10.032], [-4.771, 2.75, 10.038], [-1.582, 2.762, 10.04], [-3.215, -0.006, 10.046], [-0.009, -0.005, 10.076], [-9.568, -0.009, 10.083], [-7.968, 2.747, 10.082], [-9.571, 1.825, 10.702], [-3.173, 1.834, 10.688], [-4.811, -0.934, 10.69], [-1.616, 4.593, 10.722], [-6.36, 1.81, 10.72], [-7.964, -0.925, 10.742], [-0.014, 1.842, 10.742], [-2.467, 4.412, 13.145], [-5.433, 1.633, 13.138], [-2.622, 1.762, 13.186], [-5.267, -1.218, 13.186], [-10.852, -1.095, 13.272], [-8.214, -1.094, 13.282], [-10.855, 1.662, 13.269], [-8.189, 1.632, 13.276], [-3.942, 0.286, 14.69], [-1.206, 0.33, 14.836], [-1.145, 3.046, 14.834], [-6.752, 3.061, 14.821], [-6.675, 0.25, 14.858], [-10.735, -1.091, 16.219], [-8.317, -1.089, 16.221], [-10.743, 1.681, 16.25], [-8.304, 1.661, 16.253], [-2.675, 4.396, 16.338], [-5.21, 1.708, 16.337], [-2.729, 1.742, 16.347], [-5.157, -1.168, 16.34], [-6.781, 3.063, 17.748], [-1.135, 0.314, 17.733], [-6.751, 0.271, 17.728], [-1.108, 3.045, 17.751], [-5.173, 1.661, 19.195], [-10.737, 1.68, 19.19], [-5.16, -1.098, 19.196], [-10.741, -1.094, 19.213], [-2.724, 1.676, 19.21], [-8.301, 1.664, 19.19], [-2.714, 4.443, 19.188], [-8.31, -1.088, 19.206], [-6.729, 3.053, 20.662], [-1.159, 0.289, 20.66], [-6.728, 0.286, 20.651], [-1.153, 3.066, 20.659], [-5.148, 1.654, 22.107], [-10.733, 1.679, 22.11], [-5.151, -1.081, 22.102], [-10.746, -1.09, 22.102], [-2.727, 1.682, 22.108], [-8.307, 1.66, 22.086], [-2.726, 4.438, 22.111], [-8.32, -1.077, 22.096]]}, "structure_relaxed_in_r2scan": {"lattice_angstrom": [[0.0, 5.523, 0.0], [-11.159, -2.761, 0.0], [-4.048, -0.137, 38.256]], "species": ["Cu", "Cu", "Cu", "Cu", "Ga", "Ga", "Ga", "Ga", "Ga", "Ga", "Ga", "Ga", "Cu", "Cu", "Cu", "Cu", "Cu", "Cu", "Ga", "Ga", "Ga", "Ga", "Ga", "Ga", "Ga", "N", "N", "N", "N", "N", "N", "N", "Ga", "Ga", "Ga", "Ga", "Ga", "Ga", "Ga", "N", "N", "N", "N", "N", "N", "N", "Ga", "Ga", "Ga", "Ga", "Ga", "Ga", "Ga", "N", "N", "N", "N", "N", "N", "N", "Ga", "Ga", "Ga", "Ga", "Ga", "Ga", "Ga", "N", "N", "N", "N", "N", "N", "N", "Ga", "Ga", "Ga", "Ga", "Ga", "Ga", "Ga", "N", "N", "N", "N", "N", "N", "N", "Ga", "Ga", "Ga", "Ga", "Ga", "Ga", "Ga", "N", "N", "N", "N", "N", "N", "N", "Ga", "Ga", "Ga", "Ga", "Ga", "Ga", "Ga", "N", "N", "N", "N", "N", "N", "N", "Ga", "Ga", "Ga", "Ga", "Ga", "Ga", "Ga", "N", "N", "N", "N", "N", "N", "N", "Ga", "Ga", "Ga", "Ga", "Ga", "Ga", "Ga", "Ga", "Ga", "Ga", "Ga", "Ga", "Ga", "Ga", "Ga", "Cu", "Cu", "Cu", "Cu", "Cu", "Ga", "Ga", "Ga", "Ga", "Ga", "Ga", "Ga", "Ga", "Cu", "Cu", "Cu", "Cu", "Ga", "Ga", "Ga", "Ga", "Ga", "Ga", "Ga", "Ga", "Cu", "Cu", "Cu", "Cu", "Ga", "Ga", "Ga", "Ga", "Ga", "Ga", "Ga", "Ga"], "cartesian_positions_angstrom": [[-2.689, 3.197, -14.8], [-8.243, 0.436, -14.719], [-8.295, 3.208, -14.73], [-2.698, 0.437, -14.673], [-9.814, 1.757, -13.287], [-6.688, 1.891, -13.263], [-4.268, -1.008, -13.254], [-1.19, 4.514, -13.261], [-4.167, 1.875, -13.218], [-6.789, -0.979, -13.2], [-9.756, -0.891, -13.163], [-1.21, 1.874, -13.155], [-2.72, 0.372, -11.708], [-8.375, 3.084, -11.68], [-8.15, 0.558, -11.663], [-2.717, 3.278, -11.611], [-11.052, -2.363, -11.591], [-5.474, 0.46, -11.499], [-9.702, 1.657, -10.086], [-1.364, 4.55, -10.075], [-4.659, 4.274, -10.053], [-6.457, 2.117, -10.055], [-0.021, 2.174, -10.049], [-3.673, 1.803, -10.017], [-7.552, -0.974, -9.988], [-1.576, 4.615, -8.122], [-9.564, 1.857, -8.122], [-3.241, 1.822, -8.096], [-0.005, 1.86, -8.099], [-7.934, -0.908, -8.08], [-4.746, -0.94, -8.08], [-6.41, 1.85, -8.075], [-1.623, 2.762, -7.487], [-9.55, 0.015, -7.472], [-11.151, -2.742, -7.474], [-3.172, -0.009, -7.465], [-6.337, 0.016, -7.453], [-7.986, 2.767, -7.445], [-4.81, 2.759, -7.408], [-9.561, 0.004, -5.518], [-6.366, 0.002, -5.503], [-7.979, 2.766, -5.498], [-3.18, -0.002, -5.509], [-4.788, 2.759, -5.477], [0.001, 0.004, -5.518], [-1.603, 2.762, -5.527], [-0.002, 1.845, -4.878], [-7.968, -0.915, -4.868], [-9.57, 1.843, -4.866], [-4.775, -0.916, -4.861], [-6.386, 1.84, -4.859], [-1.59, 4.601, -4.871], [-3.186, 1.837, -4.865], [0.0, 1.841, -2.917], [-7.971, -0.92, -2.917], [-9.565, 1.841, -2.917], [-4.783, -0.92, -2.917], [-6.377, 1.841, -2.917], [-1.594, 4.602, -2.917], [-3.188, 1.841, -2.917], [-9.565, 0.0, -2.277], [-6.377, 0.0, -2.277], [-7.971, 2.761, -2.277], [-3.188, 0.0, -2.277], [-4.783, 2.761, -2.277], [0.0, 0.0, -2.277], [-1.594, 2.761, -2.277], [-9.565, 0.0, -0.32], [-6.377, 0.0, -0.32], [-7.971, 2.761, -0.32], [-3.188, 0.0, -0.32], [-4.783, 2.761, -0.32], [0.0, 0.0, -0.32], [-1.594, 2.761, -0.32], [0.0, 1.841, 0.32], [-7.971, -0.92, 0.32], [-9.565, 1.841, 0.32], [-4.783, -0.92, 0.32], [-6.377, 1.841, 0.32], [-1.594, 4.602, 0.32], [-3.188, 1.841, 0.32], [0.0, 1.841, 2.277], [-7.971, -0.92, 2.277], [-9.565, 1.841, 2.277], [-4.783, -0.92, 2.277], [-6.377, 1.841, 2.277], [-1.594, 4.602, 2.277], [-3.188, 1.841, 2.277], [-9.565, 0.0, 2.917], [-6.377, 0.0, 2.917], [-7.971, 2.761, 2.917], [-3.188, 0.0, 2.917], [-4.783, 2.761, 2.917], [0.0, 0.0, 2.917], [-1.594, 2.761, 2.917], [-9.566, -0.003, 4.871], [-6.38, -0.005, 4.87], [-7.974, 2.755, 4.87], [-3.19, -0.006, 4.868], [-4.784, 2.755, 4.868], [0.001, -0.006, 4.871], [-1.594, 2.756, 4.87], [0.001, 1.834, 5.506], [-7.974, -0.928, 5.506], [-9.566, 1.835, 5.514], [-4.785, -0.927, 5.504], [-6.378, 1.836, 5.506], [-1.596, 4.598, 5.505], [-3.188, 1.835, 5.504], [-4.79, -0.934, 7.454], [-3.185, 1.829, 7.456], [-6.378, 1.832, 7.459], [-1.599, 4.596, 7.457], [-11.156, -0.933, 7.458], [-7.978, -0.936, 7.458], [-9.568, 1.83, 7.474], [-4.778, 2.747, 8.094], [-3.199, -0.013, 8.093], [-6.386, -0.012, 8.087], [-1.589, 2.754, 8.089], [-0.01, -0.009, 8.101], [-7.966, 2.75, 8.104], [-9.566, -0.017, 8.101], [-6.4, -0.025, 10.028], [-4.766, 2.73, 10.047], [-1.575, 2.75, 10.031], [-3.217, -0.027, 10.046], [-0.015, -0.017, 10.068], [-9.564, -0.027, 10.062], [-7.963, 2.735, 10.074], [-9.573, 1.809, 10.671], [-3.157, 1.815, 10.698], [-4.82, -0.952, 10.709], [-1.623, 4.574, 10.739], [-6.354, 1.79, 10.74], [-7.966, -0.939, 10.751], [-0.006, 1.829, 10.751], [-2.48, 4.426, 13.174], [-5.396, 1.71, 13.189], [-2.64, 1.8, 13.198], [-5.242, -1.166, 13.201], [-10.843, -1.058, 13.277], [-8.211, -1.065, 13.292], [-10.899, 1.697, 13.207], [-8.095, 1.652, 13.189], [-3.923, 0.303, 14.741], [-1.195, 0.355, 14.853], [-1.131, 3.054, 14.834], [-6.761, 3.097, 14.831], [-6.663, 0.26, 14.874], [-10.73, -1.065, 16.236], [-8.32, -1.072, 16.228], [-10.751, 1.698, 16.261], [-8.295, 1.673, 16.251], [-2.644, 4.403, 16.356], [-5.223, 1.742, 16.344], [-2.722, 1.765, 16.373], [-5.146, -1.154, 16.374], [-6.793, 3.08, 17.732], [-1.121, 0.332, 17.72], [-6.753, 0.283, 17.706], [-1.099, 3.054, 17.751], [-5.185, 1.677, 19.193], [-10.739, 1.696, 19.206], [-5.162, -1.072, 19.191], [-10.754, -1.079, 19.223], [-2.721, 1.674, 19.205], [-8.297, 1.679, 19.2], [-2.708, 4.458, 19.185], [-8.301, -1.079, 19.197], [-6.719, 3.064, 20.678], [-1.159, 0.293, 20.688], [-6.729, 0.294, 20.658], [-1.169, 3.081, 20.668], [-5.157, 1.66, 22.134], [-10.733, 1.68, 22.129], [-5.158, -1.057, 22.115], [-10.748, -1.07, 22.095], [-2.731, 1.681, 22.116], [-8.308, 1.662, 22.084], [-2.734, 4.445, 22.13], [-8.321, -1.062, 22.104]]}}, {"contact_face": "(001)", "contact_strains_percent": [-1.9, -5.6], "area_angstrom2": 44.0, "formula": "Cu16Ga75N40", "electron_barrier_eV": 1.38, "hole_barrier_eV": 1.77, "interface_energy_J_per_m2": 0.83, "rough_electron_barrier_at_the_opposite_face_eV": 1.07, "k_mesh": [6, 4, 1], "largest_force_eV_per_angstrom": 0.109, "relaxation_settled": true, "thickest_mixed_layer_angstrom": 0.0, "contact_atoms": 46, "contact_atoms_over_3.6_angstrom_from_the_semiconductors": 30, "structure_from_the_learned_potential": {"lattice_angstrom": [[0.0, 5.523, 0.0], [-7.971, -2.761, 0.0], [1.931, -0.323, 38.377]], "species": ["Ga", "Ga", "Ga", "Ga", "Ga", "Ga", "Cu", "Cu", "Cu", "Cu", "Ga", "Ga", "Ga", "Ga", "Ga", "N", "N", "N", "N", "N", "Ga", "Ga", "Ga", "Ga", "Ga", "N", "N", "N", "N", "N", "Ga", "Ga", "Ga", "Ga", "Ga", "N", "N", "N", "N", "N", "Ga", "Ga", "Ga", "Ga", "Ga", "N", "N", "N", "N", "N", "Ga", "Ga", "Ga", "Ga", "Ga", "N", "N", "N", "N", "N", "Ga", "Ga", "Ga", "Ga", "Ga", "N", "N", "N", "N", "N", "Ga", "Ga", "Ga", "Ga", "Ga", "N", "N", "N", "N", "N", "Ga", "Ga", "Ga", "Ga", "Ga", "N", "N", "N", "N", "N", "Ga", "Ga", "Ga", "Ga", "Ga", "Ga", "Ga", "Ga", "Ga", "Ga", "Ga", "Cu", "Cu", "Cu", "Cu", "Cu", "Cu", "Ga", "Ga", "Ga", "Ga", "Ga", "Ga", "Ga", "Ga", "Ga", "Ga", "Ga", "Ga", "Cu", "Cu", "Cu", "Cu", "Cu", "Cu", "Ga", "Ga", "Ga", "Ga", "Ga", "Ga"], "cartesian_positions_angstrom": [[-1.045, 4.813, -13.295], [-3.801, 2.052, -13.29], [-3.84, -0.824, -13.27], [-1.032, 1.946, -13.25], [-6.407, 2.092, -13.224], [-6.422, -0.852, -13.198], [-2.475, 0.578, -11.679], [-2.393, 3.374, -11.665], [-7.718, 0.654, -11.61], [-5.101, 0.643, -11.608], [-4.783, -1.164, -10.075], [-7.935, -1.153, -10.07], [-6.388, 2.088, -10.032], [-1.266, 4.739, -10.034], [-3.534, 1.953, -10.028], [-1.563, 4.606, -8.111], [-3.217, 1.841, -8.109], [-4.77, -0.929, -8.106], [-0.003, 1.835, -8.103], [-6.376, 1.85, -8.068], [-1.598, 2.758, -7.492], [-3.179, -0.005, -7.487], [-6.372, 0.003, -7.48], [-4.792, 2.766, -7.41], [-7.959, -2.756, -7.409], [-6.374, -0.001, -5.524], [-3.185, 0.0, -5.531], [-4.78, 2.762, -5.483], [-0.001, 0.001, -5.483], [-1.595, 2.762, -5.534], [0.001, 1.85, -4.865], [-4.78, -0.912, -4.864], [-6.375, 1.835, -4.856], [-1.6, 4.598, -4.865], [-3.179, 1.837, -4.865], [0.0, 1.841, -2.917], [-4.783, -0.92, -2.917], [-6.377, 1.841, -2.917], [-1.594, 4.602, -2.917], [-3.188, 1.841, -2.917], [-6.377, 0.0, -2.277], [-3.188, 0.0, -2.277], [-4.783, 2.761, -2.277], [0.0, 0.0, -2.277], [-1.594, 2.761, -2.277], [-6.377, 0.0, -0.32], [-3.188, 0.0, -0.32], [-4.783, 2.761, -0.32], [0.0, 0.0, -0.32], [-1.594, 2.761, -0.32], [0.0, 1.841, 0.32], [-4.783, -0.92, 0.32], [-6.377, 1.841, 0.32], [-1.594, 4.602, 0.32], [-3.188, 1.841, 0.32], [0.0, 1.841, 2.277], [-4.783, -0.92, 2.277], [-6.377, 1.841, 2.277], [-1.594, 4.602, 2.277], [-3.188, 1.841, 2.277], [-6.377, 0.0, 2.917], [-3.188, 0.0, 2.917], [-4.783, 2.761, 2.917], [0.0, 0.0, 2.917], [-1.594, 2.761, 2.917], [-6.377, -0.001, 4.876], [-3.19, -0.001, 4.876], [-4.784, 2.76, 4.875], [-0.001, -0.001, 4.876], [-1.595, 2.76, 4.875], [-0.0, 1.841, 5.504], [-4.783, -0.922, 5.504], [-6.378, 1.841, 5.504], [-1.595, 4.601, 5.504], [-3.189, 1.841, 5.504], [-1.598, 4.599, 7.466], [-4.783, -0.924, 7.467], [-0.001, 1.841, 7.466], [-6.38, 1.841, 7.467], [-3.191, 1.842, 7.467], [-0.005, 0.001, 8.088], [-3.19, 0.002, 8.089], [-6.376, 0.0, 8.089], [-4.786, 2.759, 8.096], [-1.595, 2.758, 8.096], [-3.192, -0.004, 10.049], [-0.016, 5.515, 10.049], [-6.37, -0.009, 10.051], [-1.593, 2.743, 10.062], [-4.793, 2.744, 10.064], [-1.606, 4.591, 10.702], [-4.778, -0.932, 10.705], [-7.961, -0.939, 10.719], [-6.397, 1.824, 10.716], [-3.193, 1.818, 10.736], [-7.087, 1.639, 13.202], [-7.196, -1.125, 13.202], [-4.503, -1.104, 13.214], [-1.814, 4.42, 13.214], [-1.86, 1.631, 13.22], [-4.442, 1.631, 13.223], [-0.503, 3.058, 14.937], [-5.81, 3.053, 14.939], [-3.157, 3.074, 14.958], [-5.821, 0.262, 14.948], [-0.492, 0.259, 14.952], [-3.158, 0.249, 14.981], [-4.484, 1.661, 16.647], [-7.128, 1.656, 16.652], [-1.818, 4.418, 16.669], [-4.501, -1.104, 16.673], [-7.16, -1.104, 16.651], [-1.832, 1.661, 16.641], [-4.481, 1.659, 19.167], [-7.136, 1.657, 19.162], [-1.826, 4.415, 19.169], [-4.482, -1.109, 19.18], [-7.138, -1.107, 19.162], [-1.827, 1.657, 19.156], [-5.81, 3.038, 20.884], [-0.492, 0.279, 20.862], [-3.153, 0.279, 20.864], [-5.814, 0.279, 20.864], [-0.502, 3.036, 20.862], [-3.156, 3.036, 20.884], [-4.484, 1.636, 22.611], [-7.148, 1.645, 22.58], [-1.828, 4.424, 22.588], [-4.484, -1.086, 22.616], [-7.14, -1.097, 22.598], [-1.82, 1.642, 22.583]]}, "structure_relaxed_in_r2scan": {"lattice_angstrom": [[0.0, 5.523, 0.0], [-7.971, -2.761, 0.0], [1.918, -0.307, 38.374]], "species": ["Ga", "Ga", "Ga", "Ga", "Ga", "Ga", "Cu", "Cu", "Cu", "Cu", "Ga", "Ga", "Ga", "Ga", "Ga", "N", "N", "N", "N", "N", "Ga", "Ga", "Ga", "Ga", "Ga", "N", "N", "N", "N", "N", "Ga", "Ga", "Ga", "Ga", "Ga", "N", "N", "N", "N", "N", "Ga", "Ga", "Ga", "Ga", "Ga", "N", "N", "N", "N", "N", "Ga", "Ga", "Ga", "Ga", "Ga", "N", "N", "N", "N", "N", "Ga", "Ga", "Ga", "Ga", "Ga", "N", "N", "N", "N", "N", "Ga", "Ga", "Ga", "Ga", "Ga", "N", "N", "N", "N", "N", "Ga", "Ga", "Ga", "Ga", "Ga", "N", "N", "N", "N", "N", "Ga", "Ga", "Ga", "Ga", "Ga", "Ga", "Ga", "Ga", "Ga", "Ga", "Ga", "Cu", "Cu", "Cu", "Cu", "Cu", "Cu", "Ga", "Ga", "Ga", "Ga", "Ga", "Ga", "Ga", "Ga", "Ga", "Ga", "Ga", "Ga", "Cu", "Cu", "Cu", "Cu", "Cu", "Cu", "Ga", "Ga", "Ga", "Ga", "Ga", "Ga"], "cartesian_positions_angstrom": [[-1.035, 4.825, -13.263], [-3.782, 2.042, -13.271], [-3.821, -0.811, -13.242], [-1.024, 1.957, -13.234], [-6.392, 2.109, -13.176], [-6.412, -0.865, -13.132], [-2.443, 0.608, -11.657], [-2.394, 3.381, -11.654], [-7.708, 0.654, -11.589], [-5.088, 0.645, -11.59], [-4.806, -1.189, -10.084], [-7.948, -1.183, -10.078], [-6.382, 2.098, -10.038], [-1.268, 4.737, -10.037], [-3.533, 1.972, -10.03], [-1.564, 4.61, -8.106], [-3.226, 1.847, -8.101], [-4.775, -0.931, -8.103], [-0.012, 1.832, -8.099], [-6.381, 1.853, -8.06], [-1.602, 2.76, -7.502], [-3.186, -0.002, -7.501], [-6.379, 0.004, -7.496], [-4.797, 2.768, -7.412], [-7.964, -2.755, -7.412], [-6.377, -0.002, -5.521], [-3.187, -0.001, -5.528], [-4.783, 2.762, -5.476], [-0.002, 0.0, -5.477], [-1.598, 2.761, -5.528], [-0.002, 1.849, -4.874], [-4.782, -0.913, -4.873], [-6.378, 1.833, -4.865], [-1.603, 4.597, -4.874], [-3.182, 1.836, -4.874], [0.0, 1.841, -2.917], [-4.783, -0.92, -2.917], [-6.377, 1.841, -2.917], [-1.594, 4.602, -2.917], [-3.188, 1.841, -2.917], [-6.377, 0.0, -2.277], [-3.188, 0.0, -2.277], [-4.783, 2.761, -2.277], [0.0, 0.0, -2.277], [-1.594, 2.761, -2.277], [-6.377, 0.0, -0.32], [-3.188, 0.0, -0.32], [-4.783, 2.761, -0.32], [0.0, 0.0, -0.32], [-1.594, 2.761, -0.32], [0.0, 1.841, 0.32], [-4.783, -0.92, 0.32], [-6.377, 1.841, 0.32], [-1.594, 4.602, 0.32], [-3.188, 1.841, 0.32], [0.0, 1.841, 2.277], [-4.783, -0.92, 2.277], [-6.377, 1.841, 2.277], [-1.594, 4.602, 2.277], [-3.188, 1.841, 2.277], [-6.377, 0.0, 2.917], [-3.188, 0.0, 2.917], [-4.783, 2.761, 2.917], [0.0, 0.0, 2.917], [-1.594, 2.761, 2.917], [-6.377, -0.005, 4.864], [-3.189, -0.005, 4.865], [-4.783, 2.756, 4.863], [-0.002, -0.005, 4.864], [-1.595, 2.755, 4.863], [-0.001, 1.836, 5.505], [-4.783, -0.928, 5.505], [-6.378, 1.836, 5.505], [-1.596, 4.594, 5.505], [-3.189, 1.836, 5.507], [-1.598, 4.587, 7.449], [-4.782, -0.935, 7.449], [-0.002, 1.832, 7.45], [-6.38, 1.831, 7.45], [-3.19, 1.832, 7.454], [-0.007, -0.012, 8.086], [-3.19, -0.011, 8.089], [-6.374, -0.012, 8.088], [-4.787, 2.747, 8.1], [-1.594, 2.747, 8.102], [-3.19, -0.022, 10.028], [-0.021, 5.498, 10.026], [-6.362, -0.025, 10.029], [-1.59, 2.728, 10.058], [-4.796, 2.728, 10.054], [-1.608, 4.577, 10.716], [-4.771, -0.947, 10.714], [-7.946, -0.958, 10.712], [-6.409, 1.806, 10.71], [-3.195, 1.798, 10.73], [-7.056, 1.67, 13.187], [-7.232, -1.095, 13.19], [-4.529, -1.079, 13.208], [-1.795, 4.445, 13.212], [-1.87, 1.66, 13.233], [-4.428, 1.664, 13.222], [-0.501, 3.078, 14.98], [-5.811, 3.073, 14.986], [-3.165, 3.094, 14.994], [-5.831, 0.274, 14.985], [-0.47, 0.267, 14.991], [-3.155, 0.257, 14.998], [-4.473, 1.673, 16.682], [-7.118, 1.671, 16.689], [-1.817, 4.434, 16.69], [-4.496, -1.086, 16.698], [-7.164, -1.082, 16.689], [-1.836, 1.676, 16.673], [-4.48, 1.669, 19.191], [-7.131, 1.663, 19.182], [-1.823, 4.423, 19.18], [-4.487, -1.101, 19.194], [-7.144, -1.099, 19.185], [-1.831, 1.668, 19.178], [-5.807, 3.044, 20.91], [-0.493, 0.28, 20.874], [-3.154, 0.282, 20.877], [-5.812, 0.286, 20.881], [-0.501, 3.047, 20.877], [-3.16, 3.044, 20.906], [-4.491, 1.636, 22.657], [-7.156, 1.654, 22.611], [-1.829, 4.431, 22.612], [-4.476, -1.085, 22.663], [-7.133, -1.087, 22.618], [-1.818, 1.654, 22.601]]}}], "notes_on_the_results": {"known_limit": "This design's search didn't favour stoichiometric faces."}, "run_times": ["structure search with the learned potential PET-MAD, 5 runs (101 to 196 atoms): 343 to 1,032 s each on 16 vCPUs (AMD EPYC, Intel Xeon).", "r²SCAN relaxation in our DFT code, 4 runs (131 to 196 atoms): 124 to 488 s each on 16 vCPUs (AMD EPYC).", "r²SCAN single point in our DFT code (196 atoms): 1,363 s on 16 vCPUs (AMD EPYC).", "r²SCAN single point in our DFT code, 3 runs (131 to 182 atoms): 274 to 378 s each on 16 vCPUs (AMD EPYC, Intel Xeon)."]}